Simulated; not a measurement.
{"formula": "Ta5Ge3", "space_group": "I4/mcm", "property": "relaxed structure and ground state", "method": {"name": "r²SCAN0", "program": "dft", "in_general": "The crystal is relaxed with density functional theory in a plane-wave PAW code, using r²SCAN0, a hybrid of r²SCAN with a quarter of exact exchange, with spin. DFT starts from a learned potential's guess (PET-MAD or PET-OMat) where that lies near the starting structure, and from the starting structure too where the guess goes far. A few collinear magnetic orders are tried wherever a moment survives, and the relaxation keeps the starting symmetry unless such an order lowers it. All this is at 0 K, for perfectly ordered crystals, without zero-point energy, spin–orbit coupling, a Hubbard U or long-range dispersion forces. Here r²SCAN relaxes each crystal first and searches its magnetic orders. r²SCAN0 then relaxes it again on a coarser k-mesh, and its energy is corrected to the usual mesh by the change that r²SCAN shows between the two. In HSE06, where we tested it, that leaves an error of about 2 meV per atom in an insulator, and up to 20 in a metal. Where both functionals give a crystal no moments and a gap of over 0.15 eV, and r²SCAN shows that the coarser mesh displaces its structure, that is corrected in the same way."}, "notes": ["r²SCAN0 began from r²SCAN's result, and ran on a coarser k-mesh. Its energy is corrected to the usual mesh by the change that r²SCAN shows between the two, which in a metal leaves it uncertain by 5 to 20 meV per atom."], "structure": {"cell": {"a": 6.598, "c": 11.975}, "sites": [["Ta", "4c", 0, 0, 0], ["Ta", "16l", 0.1614, 0.6614, 0.153], ["Ge", "4a", 0, 0, 0.25], ["Ge", "8h", 0.3648, 0.8648, 0]], "relaxed_in": "r²SCAN0", "starting_structure": "a calculated one from the Materials Project", "before_relaxation": {"space_group": "I4/mcm", "cell": {"a": 6.635, "c": 12.017}, "sites": [["Ta", "4c", 0, 0, 0], ["Ta", "16l", 0.1608, 0.6608, 0.1538], ["Ge", "4a", 0, 0, 0.25], ["Ge", "8h", 0.3641, 0.8641, 0]]}}, "values": {"volume_Å3_per_atom": 16.29, "density_g_per_cm3": 14.3, "formation_energy_eV_per_atom": -0.552, "band_gap_eV": 0.0, "magnetic_order": "none"}, "notes_on_the_results": {"notes": ["Relaxed Ta₅Ge₃: space group I4/mcm, 16 atoms in the primitive cell, 16.29 Å³ per atom, 14.30 g/cm³", "Neighbours: Ta1 has 6 Ge (4 at 2.57 and 2 at 2.99 Å) and 8 Ta at 3.08 Å. Ta2 has 5 Ge (1 at 2.64, 2 at 2.69 and 2 at 2.73 Å) and 10 Ta at 2.85 to 3.50 Å. Ge1 has 10 Ta (8 at 2.73 and 2 at 2.99 Å). Ge2 has 1 Ge at 2.52 Å and 8 Ta (2 at 2.57, 2 at 2.64 and 4 at 2.69 Å).", "Formation energy: −0.552 eV per atom, from bcc Ta (space group Im-3m) and Ge (space group Fd-3m).", "Magnetism: no moments. No lower state with moments came from a search in r²SCAN, or from a start with high spins in r²SCAN0.", "r²SCAN had relaxed the crystal to 16.50 Å³ per atom.", "Band gap (r²SCAN0): none, so it is a metal."]}, "run_times": {"this_calculation": ["r²SCAN single point, 6 runs (16 atoms): from 6 s (75 k-points) to 18 s (32 k-points, spin-polarised) on 4 vCPUs, summing to 70 s.", "r²SCAN single point (16 atoms, 432 k-points): 13 s on 16 vCPUs (Intel Xeon).", "r²SCAN relaxation (16 atoms, 144 k-points, 5 steps): 13 s on 16 vCPUs (AMD EPYC).", "r²SCAN0 single point (16 atoms, 75 k-points): 93 s on 16 vCPUs (AMD EPYC).", "r²SCAN0 single point, 2 runs (16 atoms, 75 k-points, spin-polarised): 4.5 to 5.5 min each on 32 vCPUs.", "r²SCAN0 relaxation (16 atoms, 75 k-points, 6 steps): 7.0 min on 16 vCPUs (AMD EPYC).", "Together these used 7.8 vCPU-hours."]}}